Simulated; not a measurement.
{"formula": "TiPd3Be2", "space_group": "P4/mmm", "property": "magnetic ground state among collinear orders", "method": {"name": "r²SCAN", "program": "dft", "known_error": "On metals with no moment on V to Ni or in an f shell in our tests, it told rightly whether a magnet has a net moment or is an antiferromagnet in 4 of 7, gave moments to 7 of 18 that have no magnetic order, and made weak magnets' moments several times too large. Its competing phases and elements may have used any of our builds. Put on one zero, their energies agreed within 0.13 meV per atom in nine of ten, but about one magnetic run in fifty ended in another state."}, "notes": ["The moments are spins alone, and a site's is that within a sphere whose radius is about 0.4 of its atom's shortest bond.", "r²SCAN can give a metal moments that are too large, or that the real one lacks, and can choose the wrong order."], "caution": "Some of these results are doubtful; see the notes after them.", "structure": {"cell": {"a": 2.786, "c": 9.674}, "sites": [["Ti", "1a", 0, 0, 0], ["Pd", "1d", 0.5, 0.5, 0.5], ["Pd", "2h", 0.5, 0.5, 0.2048], ["Be", "2g", 0, 0, 0.3493]], "relaxed_in": "r²SCAN", "starting_structure": "a calculated one from the Open Quantum Materials Database"}, "values": {"magnetic_order": "antiferromagnetic", "kind_of_order_is_decided_in_this_method": false, "net_moment_μB_per_formula_unit": 0.0, "site_moments_μB": {"Ti": [0.66, -0.66]}, "list_of_orders": [{"order": "the ground state's order (spins opposed in none of the Ti–Ti pairs at 2.79 Å, none at 3.94 Å and all at 9.67 Å)", "energy_meV_per_magnetic_atom": -1.7}, {"order": "parallel spins", "energy_meV_per_magnetic_atom": 0}, {"order": "spins opposed in none of the Ti–Ti pairs at 2.79 Å, none at 3.94 Å and half at 9.67 Å", "energy_meV_per_magnetic_atom": 0.5}, {"order": "spins opposed in 1/4 of the Ti–Ti pairs at 2.79 Å, half at 3.94 Å and all at 9.67 Å", "energy_meV_per_magnetic_atom": 1.3}]}, "ground_state": {"method": "r²SCAN", "program": "dft", "energy_above_hull_meV_per_atom": 0}, "notes_on_the_results": {"notes": ["By their coarse meshes of k-points, the list's energies can be several meV off.", "The magnetic order is undecided, since the lowest states are too close to rank with confidence. One of them has a net moment of 0.8 μB per formula unit, and the values are for another. Spins are parallel out to 8.81 Å, and opposed in all of the Ti–Ti pairs at 9.67 Å and in none at 10.04 Å. The spins form alternating (001) layers, 9.7 Å apart.", "This is the lowest state found from ten collinear starts. The list's distances and energies, per Ti, are from rougher runs with fewer k-points, on the structure relaxed from parallel spins. With the two compared states relaxed and with the full k-points, this state lies 0.4 meV per Ti below parallel spins. The list leaves out further states, from +22 up."]}}